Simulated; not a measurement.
{"formula": "LaPd3Zn9", "space_group": "C2/m", "property": "relaxed structure and formation energy", "method": {"name": "r²SCAN", "program": "dft", "known_error": "On alloys and other crystals with few anions or none in our tests, it missed measured formation enthalpies by 0.05 eV per atom and volumes by 1.5% on average. Its competing phases and elements may have used any of our builds. Put on one zero, their energies agreed within 0.13 meV per atom in nine of ten, but about one magnetic run in fifty ended in another state."}, "notes": ["A learned potential took the relaxation's first steps, and DFT finished it. No distortion of lower symmetry was looked for, except any that an order of spins or orbitals brings, so the crystal may be unstable against one.", "The hull is built from a list of measured and predicted phases of these elements, in the same method. Most of those were relaxed by a learned potential and then loosely by DFT, which in a few left the potential's cell as it was.", "In our tests the cohesive energies of 22 transition metals missed by 0.4 eV per atom on average, and a compound carries its elements' errors in proportion.", "The states at the Fermi level are averaged over about 0.1 eV.", "A label such as Pd1 counts that element's sites, in the structure's order.", "The formation energy is relative to double hcp La, fcc Pd (ferromagnetic in r²SCAN, unlike the real metal; the moments lower that metal by about 10 meV per Pd atom) and hcp Zn.", "Our list of phases has no other structure of this formula, so none was compared."], "structure": {"cell": {"a": 5.259, "b": 12.62, "c": 6.768, "beta": 111.38}, "sites": [["La", "2a", 0, 0, 0], ["Pd", "2c", 0, 0, 0.5], ["Pd", "4e", 0.25, 0.25, 0], ["Zn", "2d", 0, 0.5, 0.5], ["Zn", "8j", 0.1056, 0.3869, 0.2247], ["Zn", "8j", 0.1583, 0.1791, 0.3491]], "relaxed_in": "r²SCAN", "before_relaxation": {"source": "a calculated one from the Alexandria database", "space_group": "C2/m", "cell": {"a": 5.331, "b": 12.884, "c": 6.812, "beta": 112.33}, "sites": [["La", "2a", 0, 0, 0], ["Pd", "2c", 0, 0, 0.5], ["Pd", "4e", 0.25, 0.25, 0], ["Zn", "2d", 0, 0.5, 0.5], ["Zn", "8j", 0.1054, 0.3886, 0.2205], ["Zn", "8j", 0.1634, 0.1776, 0.3483]]}}, "values": {"formation_energy_eV_per_atom": -0.399, "energy_above_hull_meV_per_atom": 68, "cohesive_energy_eV_per_atom": 2.67, "band_gap_eV": 0.0, "states_at_fermi_level_per_eV_per_atom": 0.46, "unenhanced_sommerfeld_coefficient_mJ_per_K2_per_mol_of_atoms": 1.08, "density_g_per_cm3": 8.31, "volume_Å3_per_atom": 16.09, "magnetic_order": "none", "dimensions_of_bonding": 3, "is_polar": false, "nearest_neighbours_Å": {"Zn–Zn": 2.56, "Pd–Zn": 2.59, "La–Zn": 3.15}, "neighbours": {"La": "14 Zn (4 at 3.15, 8 at 3.31 and 2 at 3.45 Å) and 6 Pd (2 at 3.38 and 4 at 3.42 Å)", "Pd1": "10 Zn (2 at 2.63, 4 at 2.64 and 4 at 2.73 Å) and 2 La at 3.38 Å [icosahedron]", "Pd2": "8 Zn (4 at 2.59, 2 at 2.70 and 2 at 2.73 Å), 2 Pd at 2.63 Å and 2 La at 3.42 Å [icosahedron]", "Zn1": "8 Zn (4 at 2.56 and 4 at 2.84 Å), 2 Pd at 2.63 Å and 2 La at 3.45 Å [icosahedron]", "Zn2": "7 Zn at 2.56 to 2.89 Å, 3 Pd (2 at 2.59 and 1 at 2.64 Å) and 2 La at 3.31 Å [distorted icosahedron]", "Zn3": "9 Zn at 2.62 to 3.18 Å, 3 Pd (1 at 2.70 and 2 at 2.73 Å) and 1 La at 3.15 Å"}, "lowest_mixture_of_other_formulas": [{"formula": "LaPd2Zn9", "space_group": "I4_1/amd", "share_of_atoms": 0.769, "formation_energy_eV_per_atom": -0.424, "structure_is_from": "Alexandria"}, {"formula": "PdZn", "space_group": "P4/mmm", "share_of_atoms": 0.154, "formation_energy_eV_per_atom": -0.596, "structure_is_from": "the Materials Project"}, {"formula": "LaPd2Zn3", "space_group": "P6/mmm", "share_of_atoms": 0.077, "formation_energy_eV_per_atom": -0.64, "structure_is_by_analogy": true}], "energy_above_that_mixture_meV_per_atom": 68}, "notes_on_the_results": {"notes": ["No lower state came from starting with parallel spins."]}, "run_times": {"relaxation_and_ground_state": ["The learned potential PET-MAD, first guess at the structure, which DFT may not use (13 atoms): 11 s on 4 vCPUs (AMD EPYC).", "r²SCAN single point, 2 runs (13 atoms): 19 s (192 k-points, light settings) and 21 s (48 k-points, spin-polarised) on 4 vCPUs.", "r²SCAN single point, 3 runs (13 atoms): from 7 s (192 k-points, spin-polarised, light settings) to 23 s (450 k-points) on 16 vCPUs, summing to 49 s.", "r²SCAN relaxation, 2 runs (13 atoms): 18 s (240 k-points, 6 steps) and 25 s (450 k-points, 5 steps) on 16 vCPUs.", "r²SCAN single point with band energies (13 atoms, 240 k-points, bands at 338 k-points): 22 s on 16 vCPUs (AMD EPYC).", "Together these used 34 vCPU-minutes."]}}